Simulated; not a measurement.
{"material": "amorphous AlN", "defect": "interstitial B", "method": "These results are calculated by density functional theory, in the hybrid HSE06 unless a key names another functional. The film is modelled by 6 periodic cells, with no surface, which were chosen from 12 for a low energy and a wide gap. First the learned potential PET-MAD-S 1.6 quenched them from the melt at about 100 K/ps, with springs to keep hot anions from pairing. r²SCAN then aged each by keeping whichever of over 100 local disturbances lowered it, and r²SCAN+rVV10 relaxed it to zero stress. Plain r²SCAN then relaxed its atoms once more. Each site is a random hollow of a cell. The film only relaxes about the defect, and isn't melted or annealed with it, so an impurity that was there during growth may be bonded otherwise. The search can move the defect by a bond or more, and to another place at each charge. Our plane-wave PAW DFT code relaxed each charge at fixed volume and spin, first in r²SCAN (500 eV) from distorted starts and from the neighbouring charges' structures, and then in HSE06 (450 eV) from the best of those, at the k-point (¼, ¼, ¼), with Γ too for the band edges. Spin–orbit coupling and zero-point motion are left out. Charged cells have Kumagai and Oba's correction, and vertical levels that of Gake et al., both in our own code, with the film's dielectric constants from perturbation theory in r²SCAN, at Γ in one to three of its cells.", "known_error": "In our tests, mostly on vacancies, H and main-group guests in oxides and nitrides, a site's thermodynamic level in HSE06 moved by 0.05 eV in VASP at the same structures (root mean square), by 0.2 in a cell four times as large, and by 0.2 with 60% more starts, which moved a mean of six sites by 0.1. Most hardly moved, and a few by 1 eV or more. Those starts moved HSE06's vertical levels by 0.4 eV, and formation energies in both HSE06 and r²SCAN by 0.2, apart from two sites in Si₃N₄. Where we compared them, HSE06's gaps of such cells lay from about 1.5 eV under measured ones (SiO₂ and AlN) to about 1 over (Nb₂O₅), so whether a level near an edge is in a real film's gap isn't settled.", "check_against_measurements": "We found no measured level of an identified defect in an amorphous nitride. In HSE06, eleven vertical levels in amorphous oxides were 0.9 eV from measured absorption, photoemission and detrapping energies (root mean square), which misses our bar of 0.6, though an absorption also has the attraction that these leave out. The error in a change was 1.2 eV, against 2.1 for predicting none. HSE06's thermodynamic levels in two silicate glasses failed against redox potentials in melts: under 80% of pairs were in order, and changes were worse than predicting none. A melt compensates each charge and these cells don't, and the errors follow the defect's charge, by about 1 eV for each unit.", "definitions": "A level is the Fermi level at which two relaxed charges are equal in energy, whatever barrier lies between them. A vertical level keeps the atoms of its first charge, and has no attraction between electron and hole. Each method's edges are its own highest filled and lowest empty levels of the same cell with nothing added. They can be tail states, and they and the film's own traps can lie on the miscoordinated atoms that a fast quench leaves. U is the level at which a charge gains an electron less that at which it loses one. It is given only at sites where every carrier is on or beside the defect, and the spin on the B changes in both steps with no bond between anions made or broken, so its mean needn't be the difference of the mean levels. A carrier counts as spread if under about half of it lies in a sphere of 15 atoms' volume. So small a cell can't hold a shallow, hydrogen-like state. A state with no unpaired electron is spin-restricted. Each method has its own state of each charge, which is the lowest that it found, except that one with a spread carrier has to be 0.7 eV lower to count, and one with a carrier trapped elsewhere 0.5 eV. Charges that weren't tried can be lower, as the film itself can trap further carriers. A bond is any contact within 0.45 Å of the covalent radii's sum that no third atom bridges at over 80°. Formation energies have the Fermi level at the method's own valence edge, and exchange atoms with α-rhombohedral B. They leave out what the glass itself gained, where undoing the defect shows a gain. If the B held all the change, its formal valence would be the charge.", "charges_tried": ["+3", "+2", "+1"], "sites": 6, "levels": [{"charges": "+3/+2", "above_valence_edge_in_hse06_ev": {"mean": 2.09, "standard_deviation": 0.34, "sites": 6}, "below_conduction_edge_in_hse06_ev": {"mean": 1.42, "standard_deviation": 0.43, "sites": 6}, "above_valence_edge_by_site_in_hse06_ev": [1.49, 2.37, 1.98, 2.16, 2.14, 2.42], "above_valence_edge_where_all_carriers_are_on_or_beside_the_defect_in_hse06_ev": {"mean": 2.09, "standard_deviation": 0.37, "sites": 5}, "above_valence_edge_in_r2scan_ev": {"mean": 1.42, "standard_deviation": 0.38, "sites": 6}, "notes_on_hse06": ["At 1 of the 6 sites a carrier lies mainly on the film's atoms beyond the defect's first neighbours at charge +2, in a trap that the film has anyway or that the defect made."]}, {"charges": "+2/+1", "above_valence_edge_in_hse06_ev": {"mean": 1.72, "standard_deviation": 0.5, "sites": 6}, "below_conduction_edge_in_hse06_ev": {"mean": 1.79, "standard_deviation": 0.57, "sites": 6}, "above_valence_edge_by_site_in_hse06_ev": [1.23, 1.24, 1.76, 2.0, 2.54, 1.58], "above_valence_edge_where_all_carriers_are_on_or_beside_the_defect_in_hse06_ev": {"mean": 1.56, "standard_deviation": 0.33, "sites": 5}, "above_valence_edge_in_r2scan_ev": {"mean": 1.16, "standard_deviation": 0.49, "sites": 6}, "notes_on_hse06": ["At 1 of the 6 sites a carrier lies mainly on the film's atoms beyond the defect's first neighbours at charge +2, in a trap that the film has anyway or that the defect made."]}, {"charges": "+3/+1", "above_valence_edge_in_hse06_ev": {"mean": 1.91, "standard_deviation": 0.33, "sites": 6}, "below_conduction_edge_in_hse06_ev": {"mean": 1.61, "standard_deviation": 0.43, "sites": 6}, "above_valence_edge_by_site_in_hse06_ev": [1.36, 1.8, 1.87, 2.08, 2.34, 2.0], "above_valence_edge_in_r2scan_ev": {"mean": 1.29, "standard_deviation": 0.34, "sites": 6}}], "vertical_levels": [{"from_charge": "+2", "to_charge": "+3", "above_valence_edge_in_hse06_ev": {"mean": 0.17, "standard_deviation": 0.39, "sites": 5}, "below_conduction_edge_in_hse06_ev": {"mean": 3.38, "standard_deviation": 0.47, "sites": 5}, "above_valence_edge_by_site_in_hse06_ev": [-0.41, 0.02, 0.44, 0.6, null, 0.19], "notes_on_hse06": ["At 1 of the 6 sites it lies within the valence band.", "At 1 of the 6 sites there is no value, as a carrier lay away from the defect, the orbital nearest the gap wasn't the defect's, the changed state wasn't found on it, or a calculation failed. The mean leaves such sites out."]}, {"from_charge": "+2", "to_charge": "+1", "above_valence_edge_in_hse06_ev": {"mean": 2.94, "standard_deviation": 0.31, "sites": 5}, "below_conduction_edge_in_hse06_ev": {"mean": 0.6, "standard_deviation": 0.39, "sites": 5}, "above_valence_edge_by_site_in_hse06_ev": [2.46, 2.93, 3.04, 3.3, null, 2.98], "notes_on_hse06": ["At 1 of the 6 sites there is no value, as a carrier lay away from the defect, the orbital nearest the gap wasn't the defect's, the changed state wasn't found on it, or a calculation failed. The mean leaves such sites out."]}, {"from_charge": "+1", "to_charge": "+2", "above_valence_edge_in_hse06_ev": {"mean": 0.01, "standard_deviation": 0.24, "sites": 6}, "below_conduction_edge_in_hse06_ev": {"mean": 3.51, "standard_deviation": 0.32, "sites": 6}, "above_valence_edge_by_site_in_hse06_ev": [-0.3, -0.12, 0.34, 0.2, 0.05, -0.13], "notes_on_hse06": ["At 3 of the 6 sites it lies within the valence band."]}], "u_by_charge_in_hse06_ev": {"+2": {"mean": -0.53, "standard_deviation": 0.43, "sites": 5}}, "states_in_hse06": [{"charge": "+3", "sites_where_it_is_the_lowest_of_the_charges_tried_somewhere_in_the_gap": 6, "sites_by_unpaired_electrons": {"0": 6}, "bonds_of_the_added_B": {"N": {"mean_number": 3.0, "mean_length_angstrom": 1.49}, "Al": {"mean_number": 0.5, "mean_length_angstrom": 2.35}}, "formation_energy_in_r2scan_ev": {"mean": -2.02, "standard_deviation": 0.78, "sites": 6}}, {"charge": "+2", "sites_by_where_its_carriers_lie": {"on or beside the defect": 5, "some trapped elsewhere in the film": 1}, "sites_where_it_is_the_lowest_of_the_charges_tried_somewhere_in_the_gap": 1, "sites_by_unpaired_electrons": {"1": 6}, "sites_by_element_with_most_spin": {"B": 5, "Al": 1}, "the_guests_spin_and_bonds_are_of": "the 5 of these sites with no carrier elsewhere", "spin_on_the_added_B_where_the_state_has_unpaired_electrons": {"mean": 0.41, "standard_deviation": 0.05, "sites": 5}, "bonds_of_the_added_B": {"N": {"mean_number": 2.8, "mean_length_angstrom": 1.55}, "Al": {"mean_number": 0.8, "mean_length_angstrom": 2.2}}, "formation_energy_in_r2scan_ev": {"mean": -0.6, "standard_deviation": 0.58, "sites": 6}}, {"charge": "+1", "sites_by_where_its_carriers_lie": {"on or beside the defect": 6}, "sites_where_it_is_the_lowest_of_the_charges_tried_somewhere_in_the_gap": 6, "sites_by_unpaired_electrons": {"0": 6}, "bonds_of_the_added_B": {"N": {"mean_number": 2.2, "mean_length_angstrom": 1.54}, "Al": {"mean_number": 1.2, "mean_length_angstrom": 2.12}}, "formation_energy_in_r2scan_ev": {"mean": 0.56, "standard_deviation": 0.28, "sites": 6}}], "film": {"cells": 6, "atoms_in_a_cell": {"Al": 54, "N": 54}, "atoms_of_all_its_cells_by_number_of_bonds_in_r2scan": {"Al": {"3": 6, "4": 301, "5": 17}, "N": {"3": 14, "4": 291, "5": 19}}, "density_in_r2scan_rvv10_g_per_cm3": 3.12, "static_dielectric_constant_in_r2scan": 9.81, "electronic_dielectric_constant_in_r2scan": 4.37, "gap_in_hse06_ev": 3.52, "gap_in_r2scan_ev": 2.77, "cells_found_to_trap_one_hole_stably_with_nothing_added_in_hse06": "6 of 6", "level_of_that_hole_above_valence_edge_in_hse06_ev": {"mean": 0.6, "standard_deviation": 0.09, "sites": 6}, "cells_found_to_trap_one_electron_stably_with_nothing_added_in_hse06": "5 of 6", "level_of_that_electron_above_valence_edge_in_hse06_ev": {"mean": 3.32, "standard_deviation": 0.23, "sites": 6}}, "run_times": ["a batch of r²SCAN relaxations in our DFT code, 126 runs (108 to 109 atoms): 9 to 572 s each on 16 vCPUs (AMD EPYC, Intel Xeon).", "a batch of r²SCAN single points in our DFT code, 6 runs (108 atoms): 7 to 10 s each on 16 vCPUs (AMD EPYC).", "a batch of HSE06 relaxations in our DFT code, 30 runs (108 to 109 atoms): 36 to 386 s each on 16 vCPUs (AMD EPYC).", "a batch of HSE06 single points in our DFT code, 12 runs (108 to 109 atoms): 16 to 222 s each on 16 vCPUs (AMD EPYC)."]}